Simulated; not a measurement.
{"material": "amorphous Ge₂₈Se₄₉S₂₃", "nominal_atomic_percent": {"Ge": 28.0, "S": 23.0, "Se": 49.0}, "how_its_cells_were_made": "A learned potential (a NEP) cooled 6 melts of about 100 atoms (starting temperature 1200 K) at 0.7 K/ps, under 0.3 GPa, and another, PET-MAD, annealed them. VASP, in r²SCAN+rVV10 without spin, then relaxed each glass's atoms and volume at 0 K. The melts were cooled under a load, which was chosen to bring six trial glasses near their measured densities. So fast a quench leaves more disorder than a real glass has, and the composition may really crystallise or unmix.", "cells": 6, "density": {"method": "The volume that VASP's r²SCAN+rVV10 gave after the learned potential's quench.", "known_error": "It was about 4% under the measured density in 32 chalcogenide glasses and films.", "g_per_cm3": 3.64}, "thermal_conductivity": {"method": "Calculated by the harmonic theory of Allen and Feldman, in r²SCAN+rVV10 without spin, by our plane-wave PAW DFT code. That relaxed each cell's atoms again at its volume, to 0.003 eV/Å, and found its force constants by perturbation theory, at 300 eV and Γ. They were interpolated to 4×4×4 wavevectors, with the long-ranged forces of the Born charges. A mode's diffusivity sums its couplings to the others by the heat flux, and we gave that sum's delta function a Gaussian's standard deviation of 0.47 to 0.49 meV, which is four spacings of the lower half of the modes. The modes have Bose–Einstein statistics, and the structure is frozen at every temperature. Anharmonicity, the long free paths of sound waves, any electrons' heat and a film's interfaces are left out.", "known_error": "It usually reads low, and it failed its check on changes. For about 35 chalcogenide glasses and films at room temperature, it gave a median of about 0.75 of the measured value, and 0.6 to 1.15 for eight in ten. Most bulk selenides read about 0.7, as did Ge₂Sb₂Te₅, the best-measured film, while one laboratory's films and two Te-rich glasses mostly read high. It followed the changes among bulk Ge–Ga–Se glasses, but among like tellurides it did worse than assuming none. Other temperatures are unchecked, and many such glasses soften or crystallise below 600 K.", "numerical_tests": "In tests on about ten chalcogenide cells, another k-point moved the value at 300 K by up to 4%, and the recommended 500 eV by about 1% at most. Leaving out the Born charges' forces lowered it by 2 to 6%. VASP's force constants, with our own sum, gave 7% more in one cell. Twice the atoms moved GeSe₂'s by −1 ± 3%.", "cautions": ["Some of these results are doubtful; see the notes after them."], "at_300_k_w_per_m_k": 0.144, "its_standard_error_over_the_cells": 0.006, "by_cell_at_300_k_w_per_m_k": {"1": 0.134, "2": 0.127, "3": 0.146, "4": 0.147, "5": 0.17, "6": 0.139}, "thermal_diffusivity_at_300_k_mm2_per_s": 0.114, "by_temperature_w_per_m_k": {"100 K": 0.126, "150 K": 0.135, "200 K": 0.14, "250 K": 0.142, "300 K": 0.144, "400 K": 0.145, "500 K": 0.146, "600 K": 0.147}, "notes_on_the_results": {"cautions": ["In cell 4, some interpolated modes away from Γ are imaginary, and are left out."]}}, "minimum_thermal_conductivity": {"method": "Cahill and Pohl's formula, for comparison, with the speeds of sound from Voigt's averages of VASP's r²SCAN+rVV10 elastic constants. For those a learned potential proposed how the ions follow a strain.", "known_error": "It reads high. For about 35 chalcogenides, the value at 300 K was a median 1.3 times the measured one, and 1.1 to 2.1 for eight in ten. Such cells' Young's moduli average about 14% under the measured ones, so the speeds are probably a little low.", "longitudinal_and_transverse_speeds_km_per_s": [2.2, 1.21], "at_300_k_w_per_m_k": 0.26, "at_high_temperature_w_per_m_k": 0.26}, "thermodynamics": {"method": "Our harmonic sums over the same r²SCAN+rVV10 modes of our DFT code, at constant volume.", "known_error": "They weren't checked against measurements. They leave out anharmonicity, expansion, the glass transition and the configurational entropy.", "heat_capacity_j_per_g_k": {"100 K": 0.229, "150 K": 0.285, "200 K": 0.317, "250 K": 0.335, "300 K": 0.346, "400 K": 0.358, "500 K": 0.364, "600 K": 0.368}, "vibrational_entropy_at_300_k_j_per_k_and_mole_of_atoms": 37.0, "zero_point_energy_mev_per_atom": 33.2}, "vibrations": {"method": "Our sums over the same harmonic r²SCAN+rVV10 modes and Allen–Feldman diffusivities of our DFT code, with the cells pooled. A participation ratio is 1 where all atoms share a mode's energy equally.", "known_error": "They weren't checked against measurements. In four cells of various glasses, VASP's wavenumbers agreed within about 5 cm⁻¹ (root mean square). So small a cell describes the lowest band poorly, and overstates a localised mode's participation ratio.", "columns": ["per cent of the modes", "their mean diffusivity in mm²/s", "per cent of the conductivity at 300 K", "their mean participation ratio at Γ", "per cent of the infrared intensity at Γ, by the Born charges of every cell"], "by_wavenumber_per_cm": {"0 to 50": [13.2, 0.33, 41.5, 0.4, 0.6], "50 to 100": [21.6, 0.17, 34.7, 0.41, 2.4], "100 to 150": [16.4, 0.086, 13.1, 0.33, 5.0], "150 to 200": [7.3, 0.035, 2.3, 0.18, 3.5], "200 to 250": [9.3, 0.016, 1.3, 0.11, 11.7], "250 to 300": [13.4, 0.033, 3.6, 0.14, 26.3], "300 to 350": [6.2, 0.021, 1.0, 0.08, 17.8], "350 to 400": [9.6, 0.032, 2.3, 0.08, 26.8], "400 to 450": [2.8, 0.014, 0.3, 0.05, 5.9]}}, "dielectric_response": {"method": "Perturbation theory in r²SCAN+rVV10 by our DFT code, on one shifted k-point, with the ions' part from the harmonic modes at Γ. One soft mode can dominate that part in a cell, so these are medians over every cell.", "known_error": "These weren't checked against measurements, and defect levels in a quenched cell's gap can inflate them. In 99 chalcogenide cells the electronic constant was a median 6% above that of a method in VASP, and the static one 9%.", "electronic_dielectric_constant": 5.48, "static_dielectric_constant": 7.34, "mean_born_charges_e": {"Ge": 2.41, "S": -1.31, "Se": -0.76}}, "run_times": ["r²SCAN+rVV10 relaxation, perturbation theory with a field and Allen–Feldman sums in our DFT code, 6 runs (100 atoms): 783 to 1,143 s each on 16 vCPUs (AMD EPYC)."]}